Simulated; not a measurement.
{"material": "Si₀.₁₅₆₂₅Ge₀.₈₄₃₇₅/Si₀.₇₅Ge₀.₂₅ on Si(110)", "family": "junctions of silicon, germanium and tin", "design": {"substrate": "Si", "face": "110", "first": "Si0.15625Ge0.84375", "second": "Si0.75Ge0.25"}, "junction": "Si₀.₁₅₆₂₅Ge₀.₈₄₃₇₅/Si₀.₇₅Ge₀.₂₅ on Si(110)", "substrate": "Si", "face": "110", "method": "VASP. Each layer is strained to the substrate's lattice and relaxed in r²SCAN+rVV10. Its band edges are HSE06's, plus the shift that spin–orbit coupling gives the valence edge in r²SCAN. A superlattice of the two, relaxed in r²SCAN, lines them up. An alloy's conduction edge is the centre of its lowest unfolded valley. Its valence edge comes from the centre of its cell's three top levels, split again by the standard three-band formula, with its parents' calculated splitting under this strain and the cell's own strength of spin–orbit coupling.", "check_against_measurements": {"summary": "Against 19 measured junctions on (001), the barrier for holes missed by 0.10 eV on average, which passed narrowly. Most were measured by only one laboratory each, 17 have pure silicon as one side, and only three differ in tin, by up to 10%. The four barriers for electrons all join silicon to alloys with at most 35% germanium, so those in germanium-rich or tin alloys are unchecked, as are junctions of germanium with its tin alloys, the (110) face and the gaps.", "properties": {"barrier for holes": {"bar": "met", "least_change_taken_as_resolved": "0.2 eV"}, "barrier for electrons": {"bar": "missed, with only four measured junctions against the six needed, though those were 0.05 eV off on average", "least_change_taken_as_resolved": "0.2 eV"}}}, "limits": "The atoms are at rest and the interfaces abrupt. Each layer is taken as coherent and uniform, whether or not it could be grown so. This method's gaps are mostly too small, by up to about 0.3 eV in cubic III–V compounds, 0.5 in cubic II–VI ones and 0.9 in ZnO, so it can close a narrow gap that is really open. Against the centre of the top levels in cells of 256 atoms, in r²SCAN without spin–orbit coupling, an alloy's valence edge was mostly within 0.04 eV, but up to 0.12 too low in alloys of very unlike anions, whose highest, partly localised level lay up to 0.18 above it. The small cell also mixes the valleys, so the conduction edge can lie 0.3 eV above the cell's lowest level, and is then uncertain by about 0.1.", "definition": "A barrier is the step in energy that a carrier meets in passing from the first layer into the second, as the mean of the superlattice's two interfaces. For electrons it is the second layer's conduction edge less the first's, and for holes the first layer's valence edge less the second's.", "barriers_eV": {"HSE06": {"electrons": -0.077, "holes": 0.597}, "HSE06 with spin–orbit coupling": {"electrons": -0.077, "holes": 0.622}}, "alignment_as_calculated": "of type II, with electrons in the second layer and holes in the first, whose edges lie 0.28 eV apart, though its smaller barrier is near enough to zero for the method's error to change the type", "first_layer": {"material": "Si0.15625Ge0.84375", "cell": "one special quasirandom structure of 32 atoms", "unstrained_a_by_Vegards_law_A": 5.616, "mean_strain_in_plane_percent": -3.28, "strain_along_growth_axis_percent": 1.62, "mean_tensile_stress_in_plane_GPa": -6.4, "mean_bond_lengths_A": {"Ge–Ge": 2.405, "Si–Ge": 2.364, "Si–Si": 2.349}, "band_gap_eV": {"HSE06": 0.417, "HSE06 with spin–orbit coupling": 0.362}, "HSE06_valleys_above_conduction_edge_eV": {"X": [0.56, 0.58, 0.0], "Δ": [0.45, 0.45, 0.03], "L": [0.89, 0.91, 0.25, 0.26], "Γ": [1.1]}, "splitting_of_top_two_valence_bands_from_its_parents_under_this_strain_eV": 0.136, "small_cells_own_highest_level_above_the_valence_edge_eV": 0.005, "structure_before_relaxing": {"cell_A": [[7.682, 0.0, 0.0], [0.0, 10.864, 0.0], [0.0, 0.0, 8.103]], "symbols": ["Si", "Ge", "Ge", "Ge", "Ge", "Ge", "Si", "Si", "Si", "Ge", "Ge", "Ge", "Ge", "Ge", "Ge", "Ge", "Ge", "Ge", "Ge", "Ge", "Ge", "Ge", "Ge", "Ge", "Si", "Ge", "Ge", "Ge", "Ge", "Ge", "Ge", "Ge"], "positions_A": [[0.0, 0.0, 1.013], [0.0, 1.358, 3.038], [1.92, 2.716, 3.038], [1.92, 4.074, 1.013], [0.0, 0.0, 5.064], [0.0, 1.358, 7.09], [1.92, 2.716, 7.09], [1.92, 4.074, 5.064], [0.0, 5.432, 1.013], [0.0, 6.79, 3.038], [1.92, 8.148, 3.038], [1.92, 9.506, 1.013], [0.0, 5.432, 5.064], [0.0, 6.79, 7.09], [1.92, 8.148, 7.09], [1.92, 9.506, 5.064], [3.841, 0.0, 1.013], [3.841, 1.358, 3.038], [5.762, 2.716, 3.038], [5.762, 4.074, 1.013], [3.841, 0.0, 5.064], [3.841, 1.358, 7.09], [5.762, 2.716, 7.09], [5.762, 4.074, 5.064], [3.841, 5.432, 1.013], [3.841, 6.79, 3.038], [5.762, 8.148, 3.038], [5.762, 9.506, 1.013], [3.841, 5.432, 5.064], [3.841, 6.79, 7.09], [5.762, 8.148, 7.09], [5.762, 9.506, 5.064]]}, "structure_after_relaxing": {"cell_A": [[7.682, 0.0, 0.0], [0.0, 10.864, 0.0], [0.0, 0.0, 8.071]], "symbols": ["Si", "Ge", "Ge", "Ge", "Ge", "Ge", "Si", "Si", "Si", "Ge", "Ge", "Ge", "Ge", "Ge", "Ge", "Ge", "Ge", "Ge", "Ge", "Ge", "Ge", "Ge", "Ge", "Ge", "Si", "Ge", "Ge", "Ge", "Ge", "Ge", "Ge", "Ge"], "positions_A": [[0.009, 0.031, 1.005], [0.007, 1.328, 2.999], [1.916, 2.768, 3.044], [1.921, 4.071, 0.98], [0.003, 0.026, 5.047], [0.03, 1.348, 7.089], [1.914, 2.76, 7.046], [1.915, 4.032, 5.071], [0.007, 5.441, 1.006], [0.008, 6.735, 3.002], [1.917, 8.162, 3.015], [1.896, 9.509, 1.009], [0.029, 5.429, 5.05], [0.003, 6.742, 7.089], [1.917, 8.162, 7.075], [1.919, 9.473, 5.044], [3.833, 0.036, 1.004], [3.835, 1.352, 3.028], [5.767, 2.742, 3.015], [5.761, 4.099, 1.008], [3.838, 0.024, 5.048], [3.811, 1.373, 7.06], [5.767, 2.742, 7.074], [5.766, 4.049, 5.045], [3.834, 5.442, 1.006], [3.833, 6.74, 2.999], [5.765, 8.154, 3.017], [5.787, 9.518, 1.006], [3.811, 5.425, 5.05], [3.838, 6.748, 7.092], [5.765, 8.158, 7.072], [5.763, 9.477, 5.047]]}}, "second_layer": {"material": "Si0.75Ge0.25", "cell": "one special quasirandom structure of 32 atoms", "unstrained_a_by_Vegards_law_A": 5.486, "mean_strain_in_plane_percent": -0.98, "strain_along_growth_axis_percent": 0.31, "mean_tensile_stress_in_plane_GPa": -1.9, "mean_bond_lengths_A": {"Ge–Ge": 2.415, "Si–Ge": 2.379, "Si–Si": 2.346}, "band_gap_eV": {"HSE06": 0.936, "HSE06 with spin–orbit coupling": 0.907}, "HSE06_valleys_above_conduction_edge_eV": {"Δ": [0.09, 0.09, 0.0], "X": [0.18, 0.21, 0.06], "L": [0.98, 0.99, 0.82, 0.83], "Γ": [2.1]}, "splitting_of_top_two_valence_bands_from_its_parents_under_this_strain_eV": 0.058, "small_cells_own_highest_level_above_the_valence_edge_eV": -0.004, "structure_before_relaxing": {"cell_A": [[7.682, 0.0, 0.0], [0.0, 10.864, 0.0], [0.0, 0.0, 7.805]], "symbols": ["Si", "Si", "Si", "Ge", "Si", "Si", "Si", "Si", "Ge", "Si", "Si", "Si", "Ge", "Si", "Si", "Si", "Si", "Si", "Si", "Si", "Si", "Ge", "Ge", "Si", "Ge", "Si", "Ge", "Si", "Si", "Ge", "Si", "Si"], "positions_A": [[0.0, 0.0, 0.976], [0.0, 1.358, 2.927], [1.92, 2.716, 2.927], [1.92, 4.074, 0.976], [0.0, 0.0, 4.878], [0.0, 1.358, 6.829], [1.92, 2.716, 6.829], [1.92, 4.074, 4.878], [0.0, 5.432, 0.976], [0.0, 6.79, 2.927], [1.92, 8.148, 2.927], [1.92, 9.506, 0.976], [0.0, 5.432, 4.878], [0.0, 6.79, 6.829], [1.92, 8.148, 6.829], [1.92, 9.506, 4.878], [3.841, 0.0, 0.976], [3.841, 1.358, 2.927], [5.762, 2.716, 2.927], [5.762, 4.074, 0.976], [3.841, 0.0, 4.878], [3.841, 1.358, 6.829], [5.762, 2.716, 6.829], [5.762, 4.074, 4.878], [3.841, 5.432, 0.976], [3.841, 6.79, 2.927], [5.762, 8.148, 2.927], [5.762, 9.506, 0.976], [3.841, 5.432, 4.878], [3.841, 6.79, 6.829], [5.762, 8.148, 6.829], [5.762, 9.506, 4.878]]}, "structure_after_relaxing": {"cell_A": [[7.682, 0.0, 0.0], [0.0, 10.864, 0.0], [0.0, 0.0, 7.782]], "symbols": ["Si", "Si", "Si", "Ge", "Si", "Si", "Si", "Si", "Ge", "Si", "Si", "Si", "Ge", "Si", "Si", "Si", "Si", "Si", "Si", "Si", "Si", "Ge", "Ge", "Si", "Ge", "Si", "Ge", "Si", "Si", "Ge", "Si", "Si"], "positions_A": [[0.008, 0.01, 0.976], [-0.003, 1.342, 2.925], [1.92, 2.678, 2.946], [1.912, 4.02, 0.976], [0.003, 0.006, 4.86], [0.022, 1.331, 6.802], [1.9, 2.704, 6.78], [1.935, 4.045, 4.859], [-0.018, 5.465, 0.977], [0.024, 6.815, 2.923], [1.92, 8.163, 2.923], [1.918, 9.501, 0.983], [0.006, 5.444, 4.86], [-0.002, 6.831, 6.805], [1.902, 8.186, 6.807], [1.914, 9.506, 4.855], [3.835, -0.015, 0.996], [3.845, 1.337, 2.922], [5.763, 2.7, 2.922], [5.768, 4.052, 1.004], [3.839, -0.021, 4.841], [3.817, 1.322, 6.806], [5.782, 2.73, 6.806], [5.745, 4.071, 4.832], [3.857, 5.437, 0.999], [3.817, 6.795, 2.946], [5.762, 8.168, 2.926], [5.765, 9.527, 0.957], [3.834, 5.415, 4.839], [3.844, 6.809, 6.78], [5.781, 8.193, 6.804], [5.769, 9.531, 4.882]]}}, "superlattice_before_relaxing": {"cell_A": [[7.682, 0.0, 0.0], [0.0, 10.864, 0.0], [0.0, 0.0, 31.707]], "symbols": ["Si", "Ge", "Ge", "Ge", "Ge", "Ge", "Si", "Si", "Si", "Ge", "Ge", "Ge", "Ge", "Ge", "Ge", "Ge", "Ge", "Ge", "Ge", "Ge", "Ge", "Ge", "Ge", "Ge", "Si", "Ge", "Ge", "Ge", "Ge", "Ge", "Ge", "Ge", "Si", "Ge", "Ge", "Ge", "Ge", "Ge", "Si", "Si", "Si", "Ge", "Ge", "Ge", "Ge", "Ge", "Ge", "Ge", "Ge", "Ge", "Ge", "Ge", "Ge", "Ge", "Ge", "Ge", "Si", "Ge", "Ge", "Ge", "Ge", "Ge", "Ge", "Ge", "Si", "Si", "Si", "Ge", "Si", "Si", "Si", "Si", "Ge", "Si", "Si", "Si", "Ge", "Si", "Si", "Si", "Si", "Si", "Si", "Si", "Si", "Ge", "Ge", "Si", "Ge", "Si", "Ge", "Si", "Si", "Ge", "Si", "Si", "Si", "Si", "Si", "Ge", "Si", "Si", "Si", "Si", "Ge", "Si", "Si", "Si", "Ge", "Si", "Si", "Si", "Si", "Si", "Si", "Si", "Si", "Ge", "Ge", "Si", "Ge", "Si", "Ge", "Si", "Si", "Ge", "Si", "Si"], "positions_A": [[0.009, 0.031, 1.005], [0.007, 1.328, 2.999], [1.916, 2.768, 3.044], [1.921, 4.071, 0.98], [0.003, 0.026, 5.047], [0.03, 1.348, 7.089], [1.914, 2.76, 7.046], [1.915, 4.032, 5.071], [0.007, 5.441, 1.006], [0.008, 6.735, 3.002], [1.917, 8.162, 3.015], [1.896, 9.509, 1.009], [0.029, 5.429, 5.05], [0.003, 6.742, 7.089], [1.917, 8.162, 7.075], [1.919, 9.473, 5.044], [3.833, 0.036, 1.004], [3.835, 1.352, 3.028], [5.767, 2.742, 3.015], [5.761, 4.099, 1.008], [3.838, 0.024, 5.048], [3.811, 1.373, 7.06], [5.767, 2.742, 7.074], [5.766, 4.049, 5.045], [3.834, 5.442, 1.006], [3.833, 6.74, 2.999], [5.765, 8.154, 3.017], [5.787, 9.518, 1.006], [3.811, 5.425, 5.05], [3.838, 6.748, 7.092], [5.765, 8.158, 7.072], [5.763, 9.477, 5.047], [0.009, 0.031, 9.076], [0.007, 1.328, 11.071], [1.916, 2.768, 11.115], [1.921, 4.071, 9.051], [0.003, 0.026, 13.119], [0.03, 1.348, 15.16], [1.914, 2.76, 15.117], [1.915, 4.032, 13.142], [0.007, 5.441, 9.077], [0.008, 6.735, 11.073], [1.917, 8.162, 11.086], [1.896, 9.509, 9.08], [0.029, 5.429, 13.121], [0.003, 6.742, 15.16], [1.917, 8.162, 15.146], [1.919, 9.473, 13.116], [3.833, 0.036, 9.076], [3.835, 1.352, 11.099], [5.767, 2.742, 11.086], [5.761, 4.099, 9.08], [3.838, 0.024, 13.119], [3.811, 1.373, 15.131], [5.767, 2.742, 15.145], [5.766, 4.049, 13.116], [3.834, 5.442, 9.077], [3.833, 6.74, 11.071], [5.765, 8.154, 11.088], [5.787, 9.518, 9.077], [3.811, 5.425, 13.121], [3.838, 6.748, 15.163], [5.765, 8.158, 15.143], [5.763, 9.477, 13.118], [0.008, 0.01, 17.118], [7.679, 1.342, 19.068], [1.92, 2.678, 19.089], [1.912, 4.02, 17.118], [0.003, 0.006, 21.003], [0.022, 1.331, 22.944], [1.9, 2.704, 22.923], [1.935, 4.045, 21.002], [7.664, 5.465, 17.119], [0.024, 6.815, 19.065], [1.92, 8.163, 19.065], [1.918, 9.501, 17.125], [0.006, 5.444, 21.003], [7.68, 6.831, 22.948], [1.902, 8.186, 22.949], [1.914, 9.506, 20.998], [3.835, 10.849, 17.139], [3.845, 1.337, 19.065], [5.763, 2.7, 19.065], [5.768, 4.052, 17.147], [3.839, 10.843, 20.983], [3.817, 1.322, 22.949], [5.782, 2.73, 22.948], [5.745, 4.071, 20.975], [3.857, 5.437, 17.141], [3.817, 6.795, 19.089], [5.762, 8.168, 19.069], [5.765, 9.527, 17.099], [3.834, 5.415, 20.982], [3.844, 6.809, 22.923], [5.781, 8.193, 22.946], [5.769, 9.531, 21.024], [0.008, 0.01, 24.901], [7.679, 1.342, 26.85], [1.92, 2.678, 26.871], [1.912, 4.02, 24.9], [0.003, 0.006, 28.785], [0.022, 1.331, 30.727], [1.9, 2.704, 30.705], [1.935, 4.045, 28.784], [7.664, 5.465, 24.902], [0.024, 6.815, 26.848], [1.92, 8.163, 26.848], [1.918, 9.501, 24.907], [0.006, 5.444, 28.785], [7.68, 6.831, 30.73], [1.902, 8.186, 30.732], [1.914, 9.506, 28.78], [3.835, 10.849, 24.921], [3.845, 1.337, 26.847], [5.763, 2.7, 26.847], [5.768, 4.052, 24.929], [3.839, 10.843, 28.766], [3.817, 1.322, 30.731], [5.782, 2.73, 30.731], [5.745, 4.071, 28.757], [3.857, 5.437, 24.924], [3.817, 6.795, 26.871], [5.762, 8.168, 26.851], [5.765, 9.527, 24.882], [3.834, 5.415, 28.764], [3.844, 6.809, 30.705], [5.781, 8.193, 30.729], [5.769, 9.531, 28.807]]}, "superlattice_after_relaxing": {"cell_A": [[7.682, 0.0, 0.0], [0.0, 10.864, 0.0], [0.0, 0.0, 31.707]], "symbols": ["Si", "Ge", "Ge", "Ge", "Ge", "Ge", "Si", "Si", "Si", "Ge", "Ge", "Ge", "Ge", "Ge", "Ge", "Ge", "Ge", "Ge", "Ge", "Ge", "Ge", "Ge", "Ge", "Ge", "Si", "Ge", "Ge", "Ge", "Ge", "Ge", "Ge", "Ge", "Si", "Ge", "Ge", "Ge", "Ge", "Ge", "Si", "Si", "Si", "Ge", "Ge", "Ge", "Ge", "Ge", "Ge", "Ge", "Ge", "Ge", "Ge", "Ge", "Ge", "Ge", "Ge", "Ge", "Si", "Ge", "Ge", "Ge", "Ge", "Ge", "Ge", "Ge", "Si", "Si", "Si", "Ge", "Si", "Si", "Si", "Si", "Ge", "Si", "Si", "Si", "Ge", "Si", "Si", "Si", "Si", "Si", "Si", "Si", "Si", "Ge", "Ge", "Si", "Ge", "Si", "Ge", "Si", "Si", "Ge", "Si", "Si", "Si", "Si", "Si", "Ge", "Si", "Si", "Si", "Si", "Ge", "Si", "Si", "Si", "Ge", "Si", "Si", "Si", "Si", "Si", "Si", "Si", "Si", "Ge", "Ge", "Si", "Ge", "Si", "Ge", "Si", "Si", "Ge", "Si", "Si"], "positions_A": [[0.007, 0.04, 0.969], [0.009, 1.327, 2.975], [1.913, 2.776, 3.037], [1.912, 4.091, 0.981], [0.003, 0.034, 5.032], [0.031, 1.349, 7.081], [1.914, 2.761, 7.043], [1.916, 4.03, 5.07], [0.005, 5.486, 0.98], [0.009, 6.736, 3.002], [1.914, 8.169, 2.997], [1.887, 9.487, 0.963], [0.031, 5.427, 5.046], [0.003, 6.747, 7.082], [1.917, 8.169, 7.066], [1.92, 9.48, 5.03], [3.837, 0.011, 0.999], [3.834, 1.353, 3.009], [5.771, 2.749, 2.995], [5.769, 4.113, 0.987], [3.839, 0.035, 5.039], [3.81, 1.375, 7.059], [5.767, 2.744, 7.071], [5.766, 4.047, 5.036], [3.835, 5.456, 0.995], [3.832, 6.744, 2.994], [5.768, 8.157, 3.012], [5.797, 9.493, 0.982], [3.81, 5.427, 5.044], [3.839, 6.753, 7.084], [5.765, 8.165, 7.064], [5.762, 9.485, 5.038], [0.009, 0.035, 9.071], [0.008, 1.335, 11.065], [1.915, 2.778, 11.112], [1.921, 4.075, 9.044], [0.0, 0.029, 13.109], [0.028, 1.331, 15.162], [1.92, 2.732, 15.1], [1.917, 4.034, 13.144], [0.007, 5.444, 9.067], [0.008, 6.731, 11.065], [1.917, 8.162, 11.09], [1.895, 9.51, 9.081], [0.03, 5.437, 13.12], [0.0, 6.775, 15.14], [1.921, 8.198, 15.184], [1.92, 9.476, 13.124], [3.833, 0.04, 9.078], [3.834, 1.36, 11.102], [5.768, 2.751, 11.096], [5.761, 4.102, 9.08], [3.841, 0.027, 13.119], [3.813, 1.334, 15.162], [5.762, 2.736, 15.18], [5.765, 4.048, 13.14], [3.834, 5.445, 9.066], [3.833, 6.738, 11.06], [5.765, 8.151, 11.081], [5.788, 9.521, 9.073], [3.811, 5.432, 13.114], [3.841, 6.772, 15.139], [5.761, 8.199, 15.157], [5.762, 9.478, 13.106], [0.01, 0.0, 17.155], [7.678, 1.343, 19.088], [1.922, 2.669, 19.094], [1.922, 4.001, 17.115], [0.003, -0.0, 21.016], [0.022, 1.328, 22.953], [1.899, 2.703, 22.923], [1.935, 4.046, 21.0], [7.666, 5.42, 17.147], [0.024, 6.815, 19.064], [1.923, 8.158, 19.081], [1.924, 9.522, 17.169], [0.005, 5.446, 21.006], [7.679, 6.827, 22.957], [1.9, 8.181, 22.957], [1.912, 9.5, 21.011], [3.831, 10.87, 17.147], [3.845, 1.335, 19.083], [5.759, 2.692, 19.083], [5.76, 4.038, 17.167], [3.838, 10.833, 20.991], [3.816, 1.319, 22.95], [5.783, 2.728, 22.95], [5.745, 4.073, 20.981], [3.857, 5.424, 17.151], [3.817, 6.792, 19.093], [5.759, 8.167, 19.072], [5.758, 9.551, 17.122], [3.834, 5.414, 20.987], [3.844, 6.806, 22.93], [5.782, 8.188, 22.954], [5.77, 9.524, 21.033], [0.008, 0.007, 24.906], [7.678, 1.334, 26.856], [1.92, 2.667, 26.877], [1.912, 4.015, 24.907], [0.006, 0.003, 28.796], [0.026, 1.346, 30.726], [1.895, 2.73, 30.724], [1.934, 4.041, 28.783], [7.663, 5.462, 24.912], [0.024, 6.818, 26.857], [1.92, 8.164, 26.844], [1.917, 9.499, 24.908], [0.006, 5.435, 28.787], [7.682, 6.803, 30.748], [1.897, 8.153, 30.696], [1.912, 9.502, 28.774], [3.834, 10.844, 24.92], [3.845, 1.327, 26.846], [5.762, 2.69, 26.84], [5.768, 4.047, 24.931], [3.836, 10.839, 28.767], [3.814, 1.358, 30.702], [5.787, 2.733, 30.697], [5.746, 4.072, 28.735], [3.858, 5.434, 24.935], [3.816, 6.797, 26.883], [5.761, 8.171, 26.858], [5.765, 9.525, 24.886], [3.832, 5.408, 28.771], [3.841, 6.787, 30.728], [5.785, 8.156, 30.717], [5.77, 9.528, 28.82]]}, "run_times": ["r²SCAN+rVV10 relaxation of a strained layer in VASP, 2 runs (32 atoms): 1,089 to 1,540 s each on 16 vCPUs (AMD EPYC).", "r²SCAN and HSE06 levels of a strained layer in VASP, 2 runs (32 atoms): 1,033 to 2,701 s each on 16 vCPUs (AMD EPYC).", "r²SCAN levels of a strained layer, without and with spin–orbit coupling, in VASP, 2 runs (32 atoms): 288 to 576 s each on 16 vCPUs (AMD EPYC).", "r²SCAN relaxation of the superlattice in VASP (128 atoms): 1,234 s on 60 vCPUs (AMD EPYC)."]}